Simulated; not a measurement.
{"step": "Mo(PF3)6* → Mo(PF3)5* + PF3*", "covered_by": "CO*, 14 in the cell, or 8.0 a nm²", "face": "Mo(110)", "about": "Part of a network of reactions for the thermal atomic layer deposition of Mo on itself. The slab was cut from the crystal at rev-vdW-DF2's lattice (a = 3.149 Å), and is 6.7 Å thick, with its lowest 50% of atoms held. In rev-vdW-DF2's tests of this slab with Cl, CO and an adatom, a finer k-mesh than the energies' moved an energy of adsorption by up to 0.03 eV (1.5%), a wider cell (where the site was the same) by 0.02 eV (0.8%), and more held layers by 0.02 eV (0.9%), where the percentages are of those energies' mean size. ", "method": "Plane-wave PAW DFT in our DFT code. rev-vdW-DF2 made the structures and vibrations, from starts that learned potentials proposed, and r²SCAN+rVV10, optB88-vdW and RPBE are single points on those structures. optB88-vdW is close kin to rev-vdW-DF2, so their agreement shows little. RPBE has no dispersion, so it binds large fragments too weakly, to the slab and to each other. A star marks what is adsorbed. Energies are electronic, with no zero-point energy unless they say so. PET-MAD ran with D3 dispersion. The slab is Mo100, with its lowest 50 atoms held, in a cell of 1.75 nm² by 30 Å, with a dipole correction. Its k-mesh is 2×2 shifted for structures and 3×3 for energies, which are extrapolated from a Gaussian smearing of 0.2 eV. Each energy had a search for lower electronic states. rev-vdW-DF2's also tested for a magnet, and the other methods have spin only where it found one. In a bond or a structure the slab's atoms are marked (s) and the layer's (l), and z is from the slab's highest atom under the layer alone. Atoms count as bonded within 1.22 times the sum of their covalent radii plus 0.1 Å, and hollows of different stacking aren't told apart. Wavenumbers are with the slab held still, so by the reduced mass the stretch of a bond to one of its atoms is too low, by up to about half where that atom is much the lighter. The layer is held still too, so the stretch of a heavy atom's bond to one of its light atoms can be several times too low. The layer's copies are spectators, and whatever the equation names is added to them. Every structure has that same count, which stay whole on the slab but are arranged anew, and its energy is taken against the layer alone, as its own search arranged it, which needn't be the lowest way. What is added can squeeze the spectators into the rest of a small cell, which can cost more than on a wide face at this coverage. Only a metal atom that is added, bare or in a complex, may bond to spectators, and not if one of its ligands is their like. Any other bond to one counts as another species, and so as another step. Whether such a layer would form, or last at a process's temperature, isn't tested here. Each reactant and product is at its lowest found, in a cell of its own with the whole layer. But Mo(PF3)6* was sought by landing the free molecule, so a lower form may lie behind a barrier. A path may pass through such a form, and the values still count from the given one.", "the_layer_alone_in_rev-vdW-DF2": {"copies_by_their_bonds": {"C to 2 Mo": 7, "C to 3 Mo": 5, "C to 3 Mo; O to 1 Mo": 1, "C to 3 Mo; O to 2 Mo": 1}}, "search": "The learned potential PET-MAD began 18 scans and 40 guesses with the bonds half made, tried tops in 80 further arrangements of the spectators, and refined the lowest. DFT tried 3 of its lowest paths, and a lower one may exist. Moves between sites, of the spectators too, are taken to be faster than the step.", "known_errors": ["Against 15 barriers of small molecules on Ru, Rh, Ir and NiAl, derived from measurements (three are those of functionals that match molecular beams, one of them RPBE), the mean absolute error was 0.41 eV (46% of the mean size) in rev-vdW-DF2, 0.50 (55%) in r²SCAN+rVV10, 0.35 (39%) in optB88-vdW and 0.16 (18%) in RPBE. On average rev-vdW-DF2 put the 7 from the gas 0.56 eV (77%) too low, the 5 splittings on the surface 0.29 eV (31%) too low and the 3 recombinations 0.28 eV (22%) too high. In rev-vdW-DF2, 29 differences between them of over 0.2 eV (0.87 on average) were 58% off, and 86% had the right sign. So rev-vdW-DF2 missed our pass mark (0.2 eV and 25%, with differences under 50% off and 85% right in sign). RPBE met it. Trends between faces are barely tested. No measured case had a halogen, a precursor or a large ligand, or was on Mo or a silicide.", "In all 26 whole reactions that were checked against tabulated enthalpies (of metal halides, carbonyls and RuO₄), all four methods put the way from the gaseous precursor to the film too far uphill, by a mean 1.6 to 1.9 eV a molecule (47% to 57% of the mean size). Their spread doesn't show this error, and how it's shared among the steps is unknown.", "That check is of clean faces. Among spectators only two values were checked, water's binding among O on Ru and CO's barrier to burning among O on Rh (with 0.44 of a layer, against the measured 0.5), and the mean absolute error was 0.18 eV (20% of the mean size) in rev-vdW-DF2, 0.33 (37%) in r²SCAN+rVV10, 0.18 (21%) in optB88-vdW and 0.27 (30%) in RPBE. These are too few for a pass.", "A lower arrangement may exist. A fragment that is no step's reactant has seldom had such a start.", "Of 161 random states and tops on covered faces, a search twice as long from another seed found one lower by over 0.1 eV for 29 (18%), by 1.12 eV at most, and only a higher one for 25. It found one for 1 of the 2 that had none.", "In 14 random cases with no spin in the narrower cells, VASP's r²SCAN+rVV10 gave the saddles' heights over their two ends within 0.008 eV of this program's on average (1.0% of their mean size), and 0.04 eV at worst."], "outcome": "The top is a saddle that was converged on DFT's forces, with a negative curvature along its mode. DFT relaxations from its two sides gave the structures before and after it. Those could stop at 0.05 eV/Å, so either may be a shelf and no true minimum.", "top_above_the_reactants_eV": {"covered": {"rev-vdW-DF2": 1.48, "r²SCAN+rVV10": 1.7, "optB88-vdW": 1.28, "RPBE": 1.52, "range": "0.42 eV, 28% of their mean size (0.42 eV without RPBE)"}}, "top_above_the_free_molecule_eV": {"covered": {"rev-vdW-DF2": 0.93, "r²SCAN+rVV10": 0.93, "optB88-vdW": 0.42, "RPBE": 1.92, "range": "1.50 eV, 143% of their mean size (0.51 eV without RPBE)", "signs": "agree"}}, "rates": {"about": "By transition-state theory, at kT/h over the highest in free energy of the top and the two sides, with no tunnelling, diffusion or count of equivalent paths. Where two fragments meet, a constant is per site, and is to be multiplied by both coverages. The adsorbate's atoms vibrate harmonically on a rigid slab, with imaginary modes and those under 50 cm⁻¹ raised to that, which understates the entropy of what is loosely bound. They leave out the layer's own vibrations and the entropy of its arrangements. The products apart have no energy here, so no rise to them is counted.", "°C": [200, 300, 400], "forward": {"rev-vdW-DF2_zero_point_change_to_the_top_eV": -0.05, "rev-vdW-DF2_prefactor_over_the_top_at_300_°C_per_s": "2.4e+13", "log10_rate_constant_per_s": {"rev-vdW-DF2": [-1.9, 0.8, 2.7], "r²SCAN+rVV10": [-4.3, -1.2, 1.1], "optB88-vdW": [0.2, 2.6, 4.2], "RPBE": [-2.4, 0.4, 2.4], "range": [4.5, 3.8, 3.1], "range_without_RPBE": [4.5, 3.8, 3.1]}}, "from_the_gas": {"about": "Of an ideal gas that is trapped at every collision, and then either leaves or takes this step, on 15 sites a nm². It assumes a free way to where the path begins, which may be a ready hole in the layer, so the real chance may be orders of magnitude lower.", "collisions_per_site_and_s_at_10_Pa": [3200.0, 2900.0, 2700.0], "log10_chance_per_collision_if_the_way_in_is_free": {"rev-vdW-DF2": [-14.8, -12.9, -11.5], "r²SCAN+rVV10": [-14.8, -12.9, -11.5], "optB88-vdW": [-9.3, -8.3, -7.6], "RPBE": [-25.3, -21.5, -18.9], "range": [16.0, 13.2, 11.3], "range_without_RPBE": [5.5, 4.6, 3.9]}}}, "in_rev-vdW-DF2": {"apart": {"Mo(PF3)6*": "it lies clear of the slab"}, "along_the_path": {"before": {"eV_against_the_top_on_the_structures_mesh": -1.49, "parting_Mo1–P15_Å": 2.37, "bonded": "it lies clear of the slab"}, "top": {"eV_against_the_top_on_the_structures_mesh": 0.0, "parting_Mo1–P15_Å": 3.75, "bonded": "it lies clear of the slab"}, "after": {"eV_against_the_top_on_the_structures_mesh": -0.85, "parting_Mo1–P15_Å": 6.67, "bonded": "no bond to the slab; Mo to a spectator's O"}}, "at_the_top": {"bonds_to_the_slab_Å": "none, and the nearest contact is 3.33 Å", "own_bonds_Å": {"Mo1–P3": 2.37, "F2–P3": 1.57, "P3–F4": 1.58, "P3–F5": 1.58, "Mo1–P7": 2.35, "F6–P7": 1.58, "P7–F8": 1.61, "P7–F9": 1.58, "Mo1–P11": 2.25, "F10–P11": 1.59, "P11–F12": 1.58, "P11–F13": 1.58, "F14–P15": 1.58, "P15–F16": 1.58, "P15–F17": 1.59, "Mo1–P19": 2.36, "F18–P19": 1.58, "P19–F20": 1.59, "P19–F21": 1.58, "Mo1–P23": 2.37, "F22–P23": 1.58, "P23–F24": 1.57, "P23–F25": 1.59}, "bader_charge_e": -0.01, "bader_charges_e": {"Mo1": 0.66, "F2": -0.79, "P3": 2.25, "F4": -0.79, "F5": -0.79, "F6": -0.79, "P7": 2.22, "F8": -0.81, "F9": -0.79, "F10": -0.79, "P11": 2.22, "F12": -0.79, "F13": -0.79, "F14": -0.78, "P15": 2.38, "F16": -0.78, "F17": -0.81, "F18": -0.79, "P19": 2.24, "F20": -0.8, "F21": -0.79, "F22": -0.79, "P23": 2.25, "F24": -0.79, "F25": -0.79}, "work_function_eV": {"the_layer_alone": 6.29, "with_it": 6.44}, "wavenumbers_cm-1": "31i 12 16 17 24 26 32 32 36 45 48 52 56 63 66 69 70 73 74 84 84 88 92 102 165 169 177 191 192 198 202 205 214 221 223 223 306 309 320 320 327 337 346 348 354 362 363 366 387 388 400 449 463 467 477 487 508 726 770 782 789 794 800 801 809 810 820 825 827 831 833 846 850 852 886", "to_the_nearest_spectators_Å": ["F8–O(l) 2.81", "F17–O(l) 2.84", "F17–C(l) 2.93"], "structure_Å": "Mo1 0.00 0.00 5.72; F2 -1.34 -2.13 8.04; P3 -1.73 -1.10 6.92; F4 -2.81 -0.29 7.75; F5 -2.74 -2.02 6.11; F6 2.35 2.39 5.08; P7 1.80 1.00 4.58; F8 1.66 1.39 3.03; F9 3.18 0.26 4.48; F10 0.79 0.09 8.95; P11 1.33 -0.29 7.51; F12 1.88 -1.72 7.88; F13 2.71 0.49 7.62; F14 -3.93 2.37 5.26; P15 -3.46 0.99 4.67; F16 -4.74 0.13 5.00; F17 -3.77 1.29 3.13; F18 2.12 -2.54 4.76; P19 0.61 -2.13 4.90; F20 0.14 -2.54 3.44; F21 0.12 -3.43 5.65; F22 -1.73 2.38 7.56; P23 -0.55 2.16 6.53; F24 0.55 2.99 7.29; F25 -0.97 3.27 5.47; O(l) 4.19 2.57 2.74; O(l) -6.49 0.85 2.46; C(l) -2.22 2.97 1.30"}}, "notes": ["The clean face's top is no saddle.", "In RPBE the reactant lies above the free molecule at this structure, so barriers and rates from that state mean little there."], "run_times": ["a search for a fragment's layers with the learned potential PET-MAD (166 atoms): 9,360 s on 16 vCPUs (AMD EPYC).", "anneals by molecular dynamics, and relaxations with a learned potential, and not DFT (128 atoms): 140 s on one shared H100.", "relaxations with a learned potential, and not DFT (128 atoms): 3 s on one shared H100.", "rev-vdW-DF2 relaxation of a slab in our DFT code, 4 runs (128 atoms): 365 to 1,790 s each on 16 vCPUs (Intel Xeon).", "rev-vdW-DF2 single point on a slab in our DFT code, with a search for lower electronic states, 2 runs (128 atoms): 71 to 392 s each on 16 vCPUs (AMD EPYC).", "a search for a fragment's poses with the learned potential PET-MAD (125 atoms): 867 s on 16 vCPUs (AMD EPYC).", "a search for a step's saddles with the learned potential PET-MAD, 2 runs (125 to 153 atoms): 4,081 to 6,509 s each on 16 vCPUs (AMD EPYC).", "a search for a fragment's poses among spectators with the learned potential PET-MAD (153 atoms): 1,425 s on 16 vCPUs (Intel Xeon).", "rev-vdW-DF2 search for a saddle and its ends in our DFT code, with the learned potential PET-MAD choosing the steps (153 atoms): 6,303 s on 16 vCPUs (AMD EPYC).", "a run of our DFT code that needed more memory, 2 runs (128 to 153 atoms): 299 to 661 s each on 16 vCPUs (Intel Xeon).", "rev-vdW-DF2 single point on a slab in our DFT code, with a search for lower electronic states, 2 runs (128 to 153 atoms): 434 to 654 s each on 32 vCPUs (AMD EPYC, Intel Xeon).", "r²SCAN+rVV10 single point on a slab in our DFT code, with a search for lower electronic states, 2 runs (128 to 153 atoms): 390 to 1,120 s each on 16 vCPUs (AMD EPYC, Intel Xeon).", "optB88-vdW single point on a slab in our DFT code, with a search for lower electronic states, 2 runs (128 to 153 atoms): 145 to 271 s each on 16 vCPUs (AMD EPYC, Intel Xeon).", "RPBE single point on a slab in our DFT code, with a search for lower electronic states, 2 runs (128 to 153 atoms): 143 to 223 s each on 16 vCPUs (AMD EPYC, Intel Xeon).", "rev-vdW-DF2 force constants of an adsorbate by finite differences in our DFT code, 5 runs (153 atoms): 2,076 to 5,468 s each on 16 vCPUs (Intel Xeon)."]}